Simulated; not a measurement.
{"formula": "K2Cu2PaTe4", "space_group": "C2/m", "property": "altermagnetism and spin splitting", "method": {"name": "r²SCAN+rVV10", "program": "dft", "known_error": "Its classing of a given order agreed with a second analysis for all 137 antiferromagnets in our tests, so it is as sure as the calculated order and structure."}, "notes": ["The values leave out spin–orbit coupling.", "The remaining notes are on the crystal's structure and ground state.", "Few compounds of Pa have been made, so a missing competing phase is likelier than usual.", "A partly filled 5f shell has several states in r²SCAN, and a calculation can end in one that is up to 0.1 eV per atom above the lowest, with another gap and another ranking of the magnetic orders.", "The moments on protactinium are the spins alone, without the orbital moment, which opposes the spin and is usually as large or larger. The real moments on protactinium, and their order, may be quite different, or they may vanish.", "With moments on an open 5f shell, the gap in r²SCAN+rVV10 was typically one to two thirds of HSE06's in our tests, both without spin–orbit coupling, which may narrow them.", "With spin–orbit coupling a gap in r²SCAN+rVV10 is usually too narrow, so it needn't be nearer the real one than the gap without.", "r²SCAN+rVV10 can choose the wrong magnetic order, or give one to a crystal that really has none."], "caution": "The crystal's structure or ground state is in some doubt; see the notes after the results.", "values": {"is_altermagnet": false, "largest_spin_moment_within_a_sphere_μB": 1.07}, "structure": {"cell": {"a": 15.817, "b": 4.349, "c": 8.34, "beta": 109.79}, "sites": [["K", "4i", 0.1363, 0, 0.5616], ["Cu", "4i", 0.318, 0, 0.0071], ["Pa", "2a", 0, 0, 0], ["Te", "4i", 0.204, 0, 0.1845], ["Te", "4i", 0.4779, 0, 0.2455]], "relaxed_in": "r²SCAN+rVV10", "starting_structure": "a calculated one from the Alexandria database"}, "ground_state": {"method": "r²SCAN+rVV10", "program": "dft", "energy_above_hull_meV_per_atom": 3, "magnetic_order": "antiferromagnetic"}, "notes_on_the_results": {"notes": ["In the calculated order, spins are opposed in all of the Pa–Pa pairs at 4.35 Å. The real crystal's pattern can be another.", "It isn't an altermagnet, since a translation takes one spin's atoms to the other's, which makes the two spins' bands the same at every k-point. None of the orders that were searched is one.", "The remaining notes are on the crystal's structure and ground state.", "In its magnetic order, a distortion shifts atoms by up to 0.02 Å, which is averaged out in the structure that is given.", "The ground state's band edges weren't searched for again with spin–orbit coupling, so its gap with that may be too wide."]}}